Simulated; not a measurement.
{"material": "amorphous SiO₂/largely crystalline HfO₂ with an oxide layer of 50% Ca and 50% Ta", "family": "dipole layers between amorphous silica and largely crystalline hafnia", "design": {"dopant": "Ta", "codopant": "Ca", "share": 50}, "added_cations_1e14_per_cm2": {"Ca": 3.63, "Ta": 3.63}, "method": "Learned potentials made this structure. NEP89 quenched the two films, and PET-MAD relaxed them, and then, with every mass set to 25 u, melted the middle of the stack at 5000 K, held it at 3200 K for 4.5 ps, cooled it to 1400 K in 9 ps and then to 100 K, and relaxed it. r²SCAN at 500 eV (PAW, Γ point, dipole correction) then relaxed it for up to 12 steps, towards 0.12 eV/Å. Atoms tagged 0 stayed where the potentials put them, and those tagged 2 moved as one body. The undoped stacks' and crystalline oxides' values were calculated beforehand in the DFT code, with the same PAW files. A threshold shift is the vacuum step of a blank, which is the same stack with a layer of HfO₂, less this stack's.", "check_against_measurements": "This method missed its check: for six elements, differences between mean shifts were 0.32 V off, where 0.25 was allowed and predicting no change gives 0.44. That supports a large change's direction, and not its size. The other quantities are unchecked. No measured shift was compared for Ca.", "limits": "There is no silicon channel, gate metal or fixed charge, and the layer was put at the interface by hand. The potentials have no explicit long-range electrostatics. PET-MAD's energies favour large dipoles more than r²SCAN's do, so it probably exaggerates differences between layers. The slab's free faces can set its gap. The melt's height is fixed by an assumed volume for each oxide, which the added thickness mostly repeats.", "note": "This is one small glass. Its step scatters from glass to glass by 0.6 to 1.2 V, depending on the layer, so only the mean of many is a prediction. A state's shares are as the DFT code divides it among the atoms, and another division would give other shares.", "zero_of_the_shifts": "The blank only adds HfO₂ to HfO₂, which should shift nothing, yet its vacuum step lies 0.26 ± 0.05 V from that of the stack with no layer, for an unknown cause. So the zero of these shifts is unsure by about that much, and those from the blank were mostly more negative than the measured ones.", "threshold_shift_of_all_cells_V": {"mean": -0.554, "standard_error": 0.076, "cells": 128, "mean_from_the_stack_with_no_layer": -0.289}, "r2SCAN": {"vacuum_step_hafnia_less_silica_eV": -1.54, "slab_gap_eV": 4.05, "highest_filled_state_shares": {"Si": 0.04, "O": 0.96, "Hf": 0.0, "Ca": 0.0, "Ta": 0.0}, "lowest_empty_state_shares": {"Si": 0.0, "O": 0.39, "Hf": 0.59, "Ca": 0.0, "Ta": 0.02}, "threshold_shift_V": -0.542, "largest_force_left_eV_per_angstrom": 0.083, "dopants": {"Ca": {"effective_coordination_number": 5.4, "oxygen_bond_angstrom": 2.368, "share_of_its_oxygens_on_Si": 0.17, "share_of_its_oxygens_on_Hf": 0.75}, "Ta": {"effective_coordination_number": 4.46, "oxygen_bond_angstrom": 1.903, "share_of_its_oxygens_on_Si": 0.39, "share_of_its_oxygens_on_Hf": 0.44}}, "Si_O_Si_bridges": 44, "oxygens_on_one_Si": 9, "O_O_bonds": 0}, "structure_from_the_learned_potentials": {"cell_angstrom": [10.5, 10.5, 29.0], "elements": "Si Si Si O O Si O Si O O O O O Si O Si O Si O O O Si O O Si O O O O O Si Si Si O Si Si O Si O O O O Si O Si O O O O O Si Si O O O Si Si O O O Si O O Si O O O O O O O O Hf O O O Hf O O O O O O O O O O O Hf Hf O O O O Hf O Hf Hf Hf Hf Hf O O O O Hf O Hf O Hf Hf O O O O Hf O O Hf O Hf Hf Hf O O Hf Hf O Hf Hf O O O O Hf O O O O O O O O O Ca O O O Ca O Ta Ta O O O O Ta O Ca O Ca O O Ta O O", "tags": "1000001001111010101000100000111111001100000110100011111111101111011010001222122122122221111112211121212112121222112111222112211122122121112212211111111111111111111111", "positions_angstrom": [[5.909, 3.016, 11.389], [4.351, 6.326, 8.759], [2.448, 8.462, 7.91], [2.838, 4.144, 6.07], [7.627, 9.33, 5.212], [5.653, 1.527, 7.66], [5.174, 0.743, 8.958], [7.677, 0.293, 5.907], [6.146, 0.677, 6.34], [0.998, 3.032, 14.339], [2.934, 7.874, 12.595], [3.689, 6.352, 10.254], [5.566, 6.35, 17.78], [7.079, 5.138, 6.013], [9.739, 8.024, 10.314], [1.261, 4.443, 6.32], [1.06, 0.58, 13.88], [0.442, 7.311, 6.261], [4.194, 9.871, 10.896], [1.574, 8.473, 6.527], [0.241, 3.421, 5.519], [9.214, 2.897, 5.835], [8.197, 5.028, 12.179], [8.537, 1.519, 5.176], [8.112, 7.9, 5.842], [5.745, 7.101, 8.601], [7.882, 7.853, 7.463], [10.353, 6.924, 7.712], [1.628, 3.626, 10.301], [0.475, 6.709, 12.266], [0.229, 7.378, 9.234], [10.093, 8.027, 11.923], [8.038, 4.837, 10.571], [0.922, 6.019, 9.893], [7.291, 6.694, 8.452], [4.309, 4.074, 6.749], [7.845, 9.896, 14.574], [4.934, 10.447, 12.256], [3.362, 9.729, 8.258], [4.557, 2.524, 7.061], [8.149, 4.062, 5.451], [8.451, 0.153, 7.325], [8.473, 1.536, 8.193], [0.63, 9.243, 12.208], [3.808, 0.129, 9.524], [7.405, 5.312, 7.604], [1.438, 8.436, 9.171], [3.285, 7.091, 7.824], [7.002, 2.208, 8.263], [9.685, 7.836, 5.408], [7.778, 9.536, 12.972], [7.17, 4.678, 13.412], [7.959, 6.325, 9.859], [5.788, 4.015, 12.745], [7.534, 2.422, 11.54], [8.813, 1.504, 11.308], [2.824, 2.628, 10.771], [9.052, 1.276, 9.698], [3.827, 10.302, 13.451], [4.376, 4.826, 8.183], [0.918, 1.978, 13.079], [6.591, 4.156, 10.272], [4.308, 3.241, 10.754], [0.526, 4.454, 9.478], [0.984, 4.418, 7.94], [2.727, 1.292, 9.843], [8.709, 8.198, 12.78], [9.368, 2.627, 7.433], [9.477, 4.231, 9.931], [7.318, 6.586, 5.278], [1.026, 5.926, 5.682], [5.529, 4.662, 5.823], [1.378, 9.794, 19.621], [3.891, 6.406, 22.001], [6.378, 1.16, 23.76], [3.891, 9.905, 22.003], [6.524, 2.732, 19.593], [6.42, 6.406, 21.804], [1.173, 6.402, 21.825], [2.469, 8.172, 19.873], [6.377, 4.657, 23.758], [3.578, 1.152, 23.821], [5.166, 1.235, 20.105], [8.818, 8.154, 23.824], [1.132, 4.652, 23.781], [6.378, 8.162, 23.754], [9.147, 2.899, 22.009], [7.631, 3.512, 14.44], [6.433, 9.956, 19.694], [6.848, 6.691, 16.072], [8.291, 6.1, 19.153], [0.404, 4.619, 20.133], [3.064, 3.135, 18.814], [6.42, 9.913, 21.8], [2.43, 6.403, 23.404], [2.802, 1.55, 16.474], [1.41, 6.491, 19.689], [6.752, 3.277, 16.218], [10.265, 1.151, 22.304], [9.338, 1.196, 18.261], [7.671, 9.904, 23.388], [10.45, 8.108, 20.212], [1.174, 9.904, 21.823], [5.365, 2.812, 17.935], [0.377, 2.861, 18.0], [2.429, 2.901, 23.404], [2.29, 4.166, 16.423], [10.262, 4.65, 22.306], [7.628, 8.452, 19.433], [7.67, 6.404, 23.391], [2.429, 9.903, 23.405], [9.147, 9.902, 22.007], [10.306, 9.747, 18.189], [5.239, 8.191, 20.123], [6.422, 2.902, 21.801], [1.364, 2.797, 19.793], [5.692, 4.612, 20.058], [7.746, 1.007, 19.737], [7.67, 2.9, 23.39], [3.578, 8.153, 23.82], [5.009, 4.655, 22.285], [3.935, 4.506, 17.593], [6.452, 6.505, 19.637], [1.175, 2.897, 21.822], [3.893, 2.904, 22.005], [9.28, 7.891, 18.451], [3.77, 1.119, 18.351], [3.011, 5.937, 18.605], [5.008, 8.157, 22.282], [5.01, 1.155, 22.284], [8.463, 7.775, 16.573], [1.134, 8.154, 23.781], [8.816, 4.65, 23.822], [2.683, 9.972, 18.057], [10.263, 8.153, 22.306], [7.703, 4.994, 16.643], [2.476, 1.034, 19.955], [10.444, 1.233, 20.052], [1.134, 1.155, 23.781], [8.82, 1.15, 23.823], [5.059, 4.311, 15.838], [9.148, 6.403, 22.012], [3.577, 4.655, 23.819], [5.397, 10.266, 17.933], [10.023, 9.664, 15.65], [0.274, 6.601, 18.06], [5.702, 8.486, 15.959], [8.001, 2.83, 18.046], [3.937, 8.109, 18.05], [5.996, 1.34, 15.633], [2.342, 6.39, 11.674], [6.582, 10.162, 16.114], [2.357, 2.233, 12.306], [5.344, 1.494, 12.074], [8.006, 10.448, 17.26], [6.211, 9.471, 12.573], [1.287, 2.52, 16.188], [6.818, 6.056, 14.198], [3.832, 3.592, 13.97], [10.225, 1.314, 16.318], [9.494, 4.714, 17.959], [2.8, 5.072, 12.753], [1.548, 8.713, 15.027], [2.088, 9.412, 13.476], [8.539, 0.091, 12.033], [10.175, 2.082, 12.05]]}, "structure_after_r2SCAN": {"cell_angstrom": [10.5, 10.5, 29.0], "elements": "Si Si Si O O Si O Si O O O O O Si O Si O Si O O O Si O O Si O O O O O Si Si Si O Si Si O Si O O O O Si O Si O O O O O Si Si O O O Si Si O O O Si O O Si O O O O O O O O Hf O O O Hf O O O O O O O O O O O Hf Hf O O O O Hf O Hf Hf Hf Hf Hf O O O O Hf O Hf O Hf Hf O O O O Hf O O Hf O Hf Hf Hf O O Hf Hf O Hf Hf O O O O Hf O O O O O O O O O Ca O O O Ca O Ta Ta O O O O Ta O Ca O Ca O O Ta O O", "tags": "1000001001111010101000100000111111001100000110100011111111101111011010001222122122122221111112211121212112121222112111222112211122122121112212211111111111111111111111", "positions_angstrom": [[5.991, 2.986, 11.367], [4.351, 6.326, 8.759], [2.448, 8.462, 7.91], [2.838, 4.144, 6.07], [7.627, 9.33, 5.212], [5.653, 1.527, 7.66], [5.208, 0.708, 8.95], [7.677, 0.293, 5.907], [6.146, 0.677, 6.34], [1.062, 3.044, 14.222], [2.987, 7.797, 12.608], [3.717, 6.339, 10.26], [5.73, 6.428, 17.638], [7.079, 5.138, 6.013], [9.777, 7.994, 10.341], [1.261, 4.443, 6.32], [1.173, 0.564, 13.818], [0.442, 7.311, 6.261], [4.15, 9.914, 10.9], [1.574, 8.473, 6.527], [0.241, 3.421, 5.519], [9.214, 2.897, 5.835], [8.298, 5.015, 12.118], [8.537, 1.519, 5.176], [8.112, 7.9, 5.842], [5.745, 7.101, 8.601], [7.882, 7.853, 7.463], [10.353, 6.924, 7.712], [1.709, 3.677, 10.305], [0.513, 6.631, 12.278], [0.248, 7.373, 9.232], [10.14, 7.958, 11.944], [8.099, 4.83, 10.521], [0.961, 6.026, 9.882], [7.291, 6.694, 8.452], [4.309, 4.074, 6.749], [7.919, 9.968, 14.436], [4.985, 10.441, 12.228], [3.362, 9.729, 8.258], [4.557, 2.524, 7.061], [8.149, 4.062, 5.451], [8.451, 0.153, 7.325], [8.473, 1.536, 8.193], [0.681, 9.156, 12.269], [3.816, 0.145, 9.5], [7.405, 5.312, 7.604], [1.441, 8.444, 9.169], [3.285, 7.091, 7.824], [7.002, 2.208, 8.263], [9.685, 7.836, 5.408], [7.842, 9.515, 12.867], [7.275, 4.687, 13.346], [7.988, 6.326, 9.841], [5.891, 4.003, 12.709], [7.584, 2.345, 11.532], [8.879, 1.466, 11.267], [2.896, 2.641, 10.72], [9.107, 1.277, 9.662], [3.943, 10.242, 13.47], [4.376, 4.826, 8.183], [1.001, 1.95, 13.005], [6.676, 4.109, 10.246], [4.395, 3.207, 10.715], [0.577, 4.463, 9.478], [0.984, 4.418, 7.94], [2.757, 1.345, 9.744], [8.74, 8.145, 12.767], [9.368, 2.627, 7.433], [9.531, 4.222, 9.9], [7.318, 6.586, 5.278], [1.026, 5.926, 5.682], [5.529, 4.662, 5.823], [1.546, 9.868, 19.462], [4.1, 6.479, 21.851], [6.587, 1.232, 23.61], [4.1, 9.978, 21.852], [6.69, 2.803, 19.456], [6.629, 6.479, 21.653], [1.382, 6.475, 21.674], [2.639, 8.25, 19.703], [6.586, 4.73, 23.607], [3.787, 1.225, 23.671], [5.338, 1.304, 19.962], [9.027, 8.227, 23.673], [1.341, 4.725, 23.63], [6.587, 8.235, 23.603], [9.356, 2.972, 21.859], [7.793, 3.537, 14.362], [6.588, 10.022, 19.548], [7.006, 6.771, 15.948], [8.468, 6.176, 19.029], [0.581, 4.694, 19.989], [3.211, 3.212, 18.66], [6.629, 9.986, 21.649], [2.638, 6.476, 23.254], [2.96, 1.62, 16.313], [1.582, 6.562, 19.531], [6.898, 3.332, 16.123], [10.474, 1.224, 22.153], [9.49, 1.259, 18.126], [7.88, 9.977, 23.238], [10.629, 8.177, 20.058], [1.383, 9.977, 21.673], [5.518, 2.882, 17.813], [0.525, 2.936, 17.855], [2.638, 2.974, 23.253], [2.436, 4.22, 16.262], [10.471, 4.724, 22.156], [7.772, 8.524, 19.23], [7.879, 6.476, 23.24], [2.638, 9.976, 23.254], [9.356, 9.975, 21.857], [10.439, 9.822, 18.052], [5.409, 8.262, 19.978], [6.631, 2.975, 21.651], [1.521, 2.867, 19.642], [5.859, 4.685, 19.92], [7.909, 1.061, 19.584], [7.879, 2.973, 23.24], [3.787, 8.226, 23.67], [5.218, 4.728, 22.134], [4.072, 4.572, 17.436], [6.621, 6.58, 19.486], [1.384, 2.97, 21.671], [4.102, 2.977, 21.855], [9.455, 7.955, 18.307], [3.922, 1.198, 18.206], [3.167, 6.015, 18.432], [5.217, 8.23, 22.132], [5.219, 1.228, 22.133], [8.638, 7.843, 16.429], [1.343, 8.227, 23.631], [9.025, 4.723, 23.671], [2.831, 10.059, 17.894], [10.472, 8.226, 22.156], [7.822, 5.064, 16.535], [2.644, 1.108, 19.804], [10.617, 1.308, 19.909], [1.343, 1.228, 23.63], [9.029, 1.223, 23.672], [5.204, 4.344, 15.709], [9.357, 6.476, 21.861], [3.786, 4.728, 23.668], [5.54, 10.34, 17.794], [10.104, 9.726, 15.515], [0.444, 6.665, 17.908], [5.846, 8.55, 15.829], [8.16, 2.908, 17.922], [4.085, 8.183, 17.886], [6.074, 1.418, 15.496], [2.383, 6.315, 11.686], [6.675, 10.252, 15.985], [2.438, 2.181, 12.233], [5.38, 1.494, 12.096], [8.137, 10.559, 17.081], [6.282, 9.462, 12.436], [1.423, 2.572, 16.061], [6.935, 6.08, 14.101], [3.976, 3.492, 13.924], [10.367, 1.366, 16.196], [9.645, 4.799, 17.801], [2.879, 4.989, 12.735], [1.676, 8.736, 15.055], [2.196, 9.365, 13.479], [8.65, 0.006, 11.903], [10.239, 2.044, 12.003]]}, "run_times": ["melt and quench of 2 cells with the learned potential PET-MAD, 64 runs (166 atoms): 2,098 to 5,606 s each on 4 vCPUs (AMD EPYC, Intel Xeon).", "r²SCAN relaxation, 128 runs (166 atoms): 123 to 838 s each on 16 vCPUs (AMD EPYC, Intel Xeon).", "HSE06 single point, 4 runs (166 atoms): 647 to 908 s each on 16 vCPUs (AMD EPYC, Intel Xeon)."]}